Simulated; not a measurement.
{"formula": "Na3FeB4O9", "space_group": "P2_1/m", "property": "band gap", "method": {"name": "HSE06, without phonons or spin–orbit coupling", "program": "dft", "known_error": "In our tests on 44 magnetic insulators of 3d metals, HSE06 missed the measured gap, mostly an edge of absorption, by 0.7 eV on average, and was usually too wide."}, "notes": ["Whether the gap is direct is judged in the zone of the magnetic cell, which is twice as large as the crystal's primitive cell and folds its bands.", "Excitations within a partly filled d shell can absorb light far below this gap.", "The remaining notes are on the crystal's structure and ground state.", "r²SCAN+U can choose the wrong magnetic order, or give one to a crystal that really has none."], "values": {"band_gap_eV": 4.53, "gap_type": "direct", "least_direct_gap_eV": 4.53, "sizes_of_the_largest_moments_within_atomic_spheres_μB": {"Fe": 3.83, "O": 0.14}}, "structure": {"cell": {"a": 6.222, "b": 8.763, "c": 6.838, "beta": 99.78}, "sites": [["Na", "2e", 0.0773, 0.25, 0.5035], ["Na", "4f", 0.2521, 0.5331, 0.824], ["Fe", "2e", 0.2857, 0.25, 0.1323], ["B", "2e", 0.4856, 0.25, 0.7756], ["B", "2e", 0.6247, 0.25, 0.4712], ["B", "4f", 0.251, 0.5469, 0.2817], ["O", "2e", 0.2852, 0.25, 0.8586], ["O", "2e", 0.4348, 0.25, 0.5623], ["O", "2e", 0.5755, 0.25, 0.2585], ["O", "4f", 0.132, 0.0819, 0.2199], ["O", "4f", 0.2337, 0.6119, 0.4612], ["O", "4f", 0.3819, 0.6093, 0.1585]], "relaxed_in": "r²SCAN+U (U = 2.5 eV on Fe)", "starting_structure": "a guess, made by putting other elements into another crystal's structure, and relaxing or resizing it with learned potentials"}, "ground_state": {"method": "r²SCAN+U", "program": "dft", "energy_above_hull_meV_per_atom": 0, "band_gap_eV": 3.37, "magnetic_order": "antiferromagnetic"}, "run_times": {"this_property": ["HSE06 single point with band energies (68 atoms, 12 k-points, bands at 6 k-points, spin-polarised): 3.0 min on 32 vCPUs (Intel Xeon)."]}}